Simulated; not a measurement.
{"step": "Ni(tmeda)Cl2* + Al* → Ni(tmeda)Cl* + AlCl*", "abbreviations": {"tmeda": "tetramethylethylenediamine, C6H16N2"}, "face": "NiAl(100)", "about": "Part of a network of reactions for the thermal atomic layer deposition of NiAl on itself. The slab was cut from the crystal at rev-vdW-DF2's lattice (a = 2.881 Å), and is 8.6 Å thick, with its lowest 57% of atoms held and Al outermost. In rev-vdW-DF2 its surface energy is 26% above that of the lowest face that was tried, (110), at chemical potentials midway between those of the film's equilibria with its two neighbouring solids. In rev-vdW-DF2's tests of this slab with Cl, CO and an adatom, a finer k-mesh than the energies' moved an energy of adsorption by up to 0.02 eV (1.4%), a wider cell (where the site was the same) by 0.007 eV (0.4%), and more held layers by 0.03 eV (1.9%), where the percentages are of those energies' mean size.", "method": "Plane-wave PAW DFT in our DFT code. rev-vdW-DF2 made the structures and vibrations, from starts that learned potentials proposed, and r²SCAN+rVV10, optB88-vdW and RPBE are single points on those structures. optB88-vdW is close kin to rev-vdW-DF2, so their agreement shows little, and RPBE has no dispersion, so it binds large fragments too weakly. A star marks what is adsorbed. Each fragment is alone in its cell on a clean face, where a film that grows is crowded and rough. Energies are electronic, with no zero-point energy unless they say so. The slab is Al72Ni54, with its lowest 72 atoms held, in a cell of 1.49 nm² by 27.5 Å, with a dipole correction. Its k-mesh is 2×2 shifted for structures and 3×3 shifted for energies, which are extrapolated from a Gaussian smearing of 0.2 eV. Each energy had a search for lower electronic states. rev-vdW-DF2's also tested for a magnet, and the other methods have spin only where it found one. Wavenumbers are with the slab held still, so by the reduced mass the stretch of a bond to one of its atoms is too low, by up to about half where that atom is much the lighter. Reactants and products are each at their lowest found, and apart, from runs that aren't among those timed here. For a metal complex that any cycle doses, a whole silane, H2, O2, O3 and N2O, that is only among the forms in which it lands from the gas. Atoms count as bonded within 1.22 times the sum of their covalent radii plus 0.1 Å, and hollows of different stacking aren't told apart.", "search": "The learned potential PET-MAD began 36 scans and 80 guesses with the bonds half made, and refined the lowest. Another learned potential climbed from 32 copies of the lowest tops. A second search began from a low pose of Ni(tmeda)Cl2* that DFT had relaxed. DFT tried 2 of the lowest paths, and a lower one may exist. Moves between sites and conformers are taken to be faster than the step. One calculator jumped between all these structures, which is the likely cause of any warning on its trajectory's energy.", "known_errors": ["Against 15 barriers of small molecules on Ru, Rh, Ir and NiAl, derived from measurements (three are those of functionals that match molecular beams, one of them RPBE), the mean absolute error was 0.41 eV (46% of the mean size) in rev-vdW-DF2, 0.50 (55%) in r²SCAN+rVV10, 0.35 (39%) in optB88-vdW and 0.16 (18%) in RPBE. On average rev-vdW-DF2 put the 7 from the gas 0.56 eV (77%) too low, the 5 splittings on the surface 0.29 eV (31%) too low and the 3 recombinations 0.28 eV (22%) too high. In rev-vdW-DF2, 29 differences between them of over 0.2 eV (0.87 on average) were 58% off, and 86% had the right sign. So rev-vdW-DF2 missed our pass mark (0.2 eV and 25%, with differences under 50% off and 85% right in sign). RPBE met it. Trends between faces are barely tested. No measured case had a halogen, a precursor or a large ligand, or was on Mo or a silicide.", "In all 26 whole reactions that were checked against tabulated enthalpies (of metal halides, carbonyls and RuO₄), all four methods put the way from the gaseous precursor to the film too far uphill, by a mean 1.6 to 1.9 eV a molecule (47% to 57% of the mean size). Their spread doesn't show this error, and how it's shared among the steps is unknown.", "A random 162 steps were searched again on PET-MAD alone, about three times as hard and from another seed. In rev-vdW-DF2 its top was over 0.1 eV lower (about 14% of a typical barrier) in 24, and that much higher in 11. Only 10 of the lower ones were converged saddles that lead to the products, and those were at most 0.5 eV lower.", "As a test of the program alone, VASP made r²SCAN+rVV10 single points on the same structures for 1099 steps of smaller fragments without spin. Its barriers differed from our DFT code's by a mean 0.004 eV (0.6% of their mean size), and by at most 0.03."], "outcome": "The top is a saddle that was converged on DFT's forces, with a negative curvature along its mode. DFT relaxations from its two sides gave the structures before and after it. Those could stop at 0.05 eV/Å, so either may be a shelf and no true minimum.", "top_above_the_reactants_eV": {"rev-vdW-DF2": 0.61, "r²SCAN+rVV10": 0.74, "optB88-vdW": 0.64, "RPBE": 0.75, "range": "0.14 eV, 20% of their mean size (0.13 eV without RPBE)"}, "reaction_energy_eV": {"rev-vdW-DF2": -0.01, "r²SCAN+rVV10": 0.09, "optB88-vdW": -0.02, "RPBE": -0.39, "range": "0.48 eV, 376% of their mean size (0.11 eV without RPBE)", "signs": "differ, but only by RPBE's"}, "rates": {"about": "By transition-state theory, at kT/h over the highest in free energy of the top and the two sides, with no tunnelling, diffusion or count of equivalent paths. Where two fragments meet, a constant is per site, and is to be multiplied by both coverages. The adsorbate's atoms vibrate harmonically on a rigid slab, with imaginary modes and those under 50 cm⁻¹ raised to that, which understates the entropy of what is loosely bound.", "°C": [200, 300, 400], "forward": {"rev-vdW-DF2_zero_point_change_to_the_top_eV": 0.01, "rev-vdW-DF2_prefactor_over_the_top_at_300_°C_per_s": "2.9e+12", "log10_rate_constant_per_s": {"rev-vdW-DF2": [5.9, 7.0, 7.8], "r²SCAN+rVV10": [4.5, 5.9, 6.9], "optB88-vdW": [5.6, 6.8, 7.6], "RPBE": [4.4, 5.8, 6.8], "range": [1.5, 1.2, 1.0], "range_without_RPBE": [1.4, 1.1, 0.9]}}, "backward": {"rev-vdW-DF2_zero_point_change_to_the_top_eV": 0.0, "rev-vdW-DF2_prefactor_over_the_top_at_300_°C_per_s": "9.9e+11", "log10_rate_constant_per_s": {"rev-vdW-DF2": [5.4, 6.5, 7.3], "r²SCAN+rVV10": [5.0, 6.3, 7.1], "optB88-vdW": [5.0, 6.2, 7.1], "RPBE": [-0.2, 2.0, 3.5], "range": [5.6, 4.5, 3.8], "range_without_RPBE": [0.4, 0.3, 0.2]}}}, "in_rev-vdW-DF2": {"apart": {"Ni(tmeda)Cl2*": "Ni to 4 Al; N to 1 Al; Cl to 1 Al (×2)", "Al*": "Al to 4 Al", "AlCl*": "Al to 4 Al", "Ni(tmeda)Cl*": "Ni to 4 Al and 1 Ni; N to 1 Al; Cl to 1 Al"}, "along_the_path": {"before": {"eV_against_the_top_on_the_structures_mesh": -0.51, "parting_Ni1–Cl26_Å": 2.63, "forming_Cl26–Al28_Å": 4.54, "bonded": "Ni to 4 Al and 1 Ni; N to 1 Al; Cl to 1 Al (×2); Al to 4 Al"}, "top": {"eV_against_the_top_on_the_structures_mesh": 0.0, "parting_Ni1–Cl26_Å": 4.22, "forming_Cl26–Al28_Å": 2.69, "bonded": "Ni to 4 Al; N to 1 Al; Cl to 1 Al (×2); Al to 4 Al"}, "after": {"eV_against_the_top_on_the_structures_mesh": 0.0, "parting_Ni1–Cl26_Å": 4.33, "forming_Cl26–Al28_Å": 2.5, "bonded": "Ni to 4 Al; N to 1 Al; Cl to 1 Al (×2); Al to 4 Al"}}, "at_the_top": {"bonds_to_the_slab_Å": {"Ni1–Al(s)": [2.36, 2.42, 2.46, 2.55], "N17–Al(s)": [2.24], "Cl26–Al(s)": [2.33], "Cl27–Al(s)": [2.26], "Al28–Al(s)": [2.61, 2.63, 2.65, 2.85]}, "own_bonds_Å": {"Ni1–N6": 2.12, "C2–N6": 1.48, "N6–C7": 1.48, "N6–C11": 1.48, "C11–C14": 1.52, "C14–N17": 1.49, "N17–C18": 1.48, "N17–C22": 1.49, "Ni1–Cl27": 2.46, "Cl26–Al28": 2.69}, "bader_charge_e": -2.6, "bader_charges_e": {"Ni1": -1.0, "C2": 0.3, "N6": -0.93, "C7": 0.29, "C11": 0.3, "C14": 0.28, "N17": -1.1, "C18": 0.26, "C22": 0.27, "Cl26": -0.87, "Cl27": -0.79, "Al28": 0.15}, "work_function_eV": {"clean": 4.24, "with_it": 3.29}, "largest_move_of_a_slab_atom_Å": 0.19, "wavenumbers_cm-1": "24i 51 65 70 80 111 134 142 146 155 160 165 177 189 197 206 211 221 226 238 261 263 295 304 322 331 346 348 449 454 476 500 521 781 817 850 968 981 999 1008 1053 1065 1080 1094 1117 1133 1171 1174 1217 1223 1265 1289 1334 1375 1386 1393 1407 1412 1417 1421 1422 1429 1431 1440 1442 1446 1447 1459 2864 2872 2881 2895 2903 2907 2909 2931 2972 2985 2994 3011 3027 3066 3071 3088", "structure_Å": "Ni1 0.00 0.00 1.37; C2 0.59 -0.02 4.35; H3 1.40 -0.72 4.12; H4 0.83 0.53 5.28; H5 -0.32 -0.60 4.50; N6 0.38 0.94 3.24; C7 -0.81 1.75 3.58; H8 -1.68 1.10 3.65; H9 -0.99 2.50 2.80; H10 -0.65 2.26 4.55; C11 1.54 1.86 3.15; H12 1.54 2.51 4.05; H13 1.37 2.51 2.27; C14 2.85 1.12 3.03; H15 2.72 0.20 2.42; H16 3.19 0.80 4.03; N17 3.96 1.90 2.42; C18 5.21 1.22 2.82; H19 5.31 1.23 3.92; H20 5.19 0.17 2.49; H21 6.06 1.73 2.38; C22 4.00 3.27 3.01; H23 4.92 3.77 2.67; H24 4.01 3.20 4.11; H25 3.14 3.86 2.67; Cl26 -3.82 1.54 2.27; Cl27 -0.14 -2.28 2.28; Al28 -4.03 4.17 1.75; Al(s) -0.07 1.89 -0.05; Al(s) 1.97 -0.14 -0.02; Al(s) -2.03 -0.10 0.00; Al(s) -0.03 -2.16 0.02; Al(s) 4.00 1.94 0.18; Al(s) -4.09 1.94 -0.02; Al(s) -6.08 3.99 0.08; Al(s) -4.10 6.13 -0.01; Al(s) -2.05 3.99 0.05"}}, "notes": ["Whatever has over nine atoms other than H is in a wider cell than the rest. Each energy is taken against its own cell's clean slab."], "run_times": ["a search for a fragment's poses with the learned potential PET-MAD (153 atoms): 1,703 s on 16 vCPUs (AMD EPYC).", "a search for a step's saddles with the learned potential PET-MAD, 2 runs (154 atoms): 3,265 to 7,712 s each on 16 vCPUs (AMD EPYC, Intel Xeon).", "rev-vdW-DF2 search for a saddle and its ends in our DFT code, with the learned potential PET-MAD choosing the steps, 2 runs (154 atoms): 1,260 to 2,040 s each on 16 vCPUs (AMD EPYC, Intel Xeon).", "rev-vdW-DF2 relaxation of a slab in our DFT code (126 atoms): 69 s on 16 vCPUs (Intel Xeon).", "rev-vdW-DF2 single point on a slab in our DFT code, with a search for lower electronic states, 3 runs (126 to 154 atoms): 41 to 721 s each on 16 vCPUs (AMD EPYC).", "r²SCAN+rVV10 single point on a slab in our DFT code, with a search for lower electronic states, 2 runs (126 to 154 atoms): 279 to 311 s each on 16 vCPUs (AMD EPYC, Intel Xeon).", "optB88-vdW single point on a slab in our DFT code, with a search for lower electronic states, 2 runs (126 to 154 atoms): 81 to 259 s each on 16 vCPUs (AMD EPYC, Intel Xeon).", "RPBE single point on a slab in our DFT code, with a search for lower electronic states, 2 runs (126 to 154 atoms): 64 to 196 s each on 16 vCPUs (AMD EPYC, Intel Xeon).", "searches for saddles and their ends with a learned potential, and not DFT (154 atoms): 42 s on one shared H100.", "rev-vdW-DF2 force constants of an adsorbate by finite differences in our DFT code, 5 runs (154 atoms): 739 to 1,054 s each on 16 vCPUs (AMD EPYC)."]}